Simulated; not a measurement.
{"formula": "ZnBeGe2N4", "space_group": "I-4", "property": "infrared spectrum", "method": {"name": "r²SCAN, from the harmonic vibrations at Γ and the Born charges", "program": "dft", "known_error": "In our tests of r²SCAN on 200 measured infrared and Raman lines of 41 crystals, half of the frequencies were within 1.6% and nine in ten within 7%, soft ones worst, but no intensity was compared with a measurement."}, "notes": ["By symmetry, the optical modes are 3A, seen in Raman spectra alone; and 6B + 6E, seen in both Raman and infrared spectra.", "Only a few kinds of bond are examined in naming a mode's motion, so it may also stretch others.", "The lines are at their harmonic, transverse frequencies. Stability away from Γ wasn't calculated. Intensities are areas, averaged over directions and for a mole of the formula as it's written. A relative one has the largest as 100, and is null where symmetry forbids the line. Brackets give the direction of the field that is absorbed. Only the main shares of the kinetic energy are given.", "The remaining notes are on the crystal's structure and ground state.", "The gap in r²SCAN is typically 20 to 30% too narrow, by our tests."], "values": {"infrared_active_lines": 12, "strongest_line_cm-1": 615, "its_intensity_km_per_mol": 3027, "total_intensity_km_per_mol": 7472, "highest_polar_longitudinal_frequency_cm-1": 863, "lines": [{"frequency_cm-1": 202, "symmetry": "B (∥ c)", "relative_intensity": 0, "raman_active": true, "kinetic_energy": "Zn 67%, Ge 29%"}, {"frequency_cm-1": 209, "symmetry": "E (⊥ c)", "relative_intensity": 0, "raman_active": true, "kinetic_energy": "Zn 57%, Ge 34%"}, {"frequency_cm-1": 281, "symmetry": "E (⊥ c)", "relative_intensity": 1, "raman_active": true, "kinetic_energy": "Ge 79%"}, {"frequency_cm-1": 320, "symmetry": "B (∥ c)", "relative_intensity": 0, "raman_active": true, "kinetic_energy": "Ge 82%"}, {"frequency_cm-1": 490, "symmetry": "B (∥ c)", "relative_intensity": 25, "raman_active": true, "kinetic_energy": "N 54%, Ge 24%"}, {"frequency_cm-1": 492, "symmetry": "E (⊥ c)", "relative_intensity": 23, "raman_active": true, "kinetic_energy": "N 60%, Be 20%, Ge 15%"}, {"frequency_cm-1": 563, "symmetry": "E (⊥ c)", "relative_intensity": 9, "raman_active": true, "kinetic_energy": "Be 49%, N 45%", "motion": "stretches Be–N"}, {"frequency_cm-1": 600, "symmetry": "A", "relative_intensity": null, "raman_active": true, "kinetic_energy": "N 100%"}, {"frequency_cm-1": 615, "symmetry": "E (⊥ c)", "relative_intensity": 100, "raman_active": true, "kinetic_energy": "N 68%, Be 23%", "motion": "stretches Ge–N and Be–N"}, {"frequency_cm-1": 623, "symmetry": "B (∥ c)", "relative_intensity": 25, "raman_active": true, "kinetic_energy": "Be 66%, N 31%", "motion": "stretches Be–N"}, {"frequency_cm-1": 649, "symmetry": "A", "relative_intensity": null, "raman_active": true, "kinetic_energy": "N 100%"}, {"frequency_cm-1": 678, "symmetry": "B (∥ c)", "relative_intensity": 12, "raman_active": true, "kinetic_energy": "N 93%", "motion": "stretches Ge–N"}, {"frequency_cm-1": 719, "symmetry": "E (⊥ c)", "relative_intensity": 30, "raman_active": true, "kinetic_energy": "N 92%", "motion": "stretches Ge–N"}, {"frequency_cm-1": 761, "symmetry": "A", "relative_intensity": null, "raman_active": true, "kinetic_energy": "N 100%", "motion": "stretches Ge–N"}, {"frequency_cm-1": 765, "symmetry": "B (∥ c)", "relative_intensity": 20, "raman_active": true, "kinetic_energy": "N 91%", "motion": "stretches Ge–N"}]}, "structure": {"cell": {"a": 4.352, "c": 8.648}, "sites": [["Zn", "2a", 0, 0, 0], ["Be", "2c", 0, 0.5, 0.25], ["Ge", "2b", 0, 0, 0.5], ["Ge", "2d", 0, 0.5, 0.75], ["N", "8g", 0.2286, 0.2429, 0.3658]], "relaxed_in": "r²SCAN", "starting_structure": "a calculated one from the Open Quantum Materials Database"}, "ground_state": {"method": "r²SCAN", "program": "dft", "energy_above_hull_meV_per_atom": 38, "magnetic_order": "none"}, "notes_on_the_results": {"notes": ["The Born charges, as means over directions and each element's atoms, are 1.81 for Zn, 1.89 for Be, 3.18 for Ge and −2.52 for N."]}, "run_times": {"this_property": ["r²SCAN DFPT Γ-point phonons, permittivity and Born charges with their ground state (8 atoms, 6×6×6 k-mesh, further k-points of its own for the field's response): 18 s on 16 vCPUs (AMD EPYC)."]}}